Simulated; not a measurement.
{"formula": "La3LuSe6", "space_group": "Pnnm", "property": "the gap and the moments in a hybrid functional", "method": {"name": "a hybrid functional, starting from the crystal as relaxed in r²SCAN+rVV10", "program": "dft", "settings": {"hybrid": "r2SCAN0"}, "run_in": "r²SCAN0", "as_run": ["The DFT code calculated the crystal as relaxed in r²SCAN+rVV10, with no atom moved, in r²SCAN0, which has 25% exact exchange at every range, with the rest of exchange and correlation from r²SCAN."], "in_general": "Bands and any moments are made self-consistent in the hybrid from the ground state's magnetic order, with atoms held and without spin–orbit coupling. The less a crystal screens, the more exact exchange it needs. In our tests against 125 nonmagnetic solids' measured gaps, HSE06 was mostly nearer where PBE0 gave under 5 eV, which averaged 0.5 too wide. PBE0 was nearer above. Beyond 6.5 eV both fell short. The DFT code gives the levels and the moments, and our own scripts find the band edges among them."}, "notes": ["The DFT code calculated the crystal as relaxed in r²SCAN+rVV10, with no atom moved, in r²SCAN0, which has 25% exact exchange at every range, with the rest of exchange and correlation from r²SCAN."], "structure": {"cell": {"a": 14.684, "b": 17.66, "c": 4.166}, "sites": [["La", "4g", 0.2483, 0.1003, 0], ["La", "4g", 0.3191, 0.8492, 0], ["La", "4g", 0.4512, 0.2817, 0], ["Lu", "2a", 0, 0, 0], ["Lu", "2c", 0, 0.5, 0], ["Se", "4g", 0.1039, 0.2458, 0], ["Se", "4g", 0.1248, 0.89, 0], ["Se", "4g", 0.1865, 0.71, 0], ["Se", "4g", 0.187, 0.4772, 0], ["Se", "4g", 0.4091, 0.5774, 0], ["Se", "4g", 0.4767, 0.1046, 0]], "relaxed_in": "r²SCAN+rVV10", "starting_structure": "a measured one from the Crystallography Open Database"}, "values": {"band_gap_by_r²SCAN0_in_eV": 1.9}, "notes_on_the_results": {"notes": ["Band gap (r²SCAN0): 1.90 eV, direct, at Γ. r²SCAN+rVV10's own gap is 0.68 eV, and direct."]}, "run_times": {"this_calculation": ["r²SCAN0 single point (40 atoms, 6 k-points): 40 s on 32 vCPUs (AMD EPYC).", "r²SCAN0 single point with band energies (40 atoms, 6 k-points, bands at 3 k-points): 60 s on 32 vCPUs (AMD EPYC).", "Together these used 53 vCPU-minutes."]}}